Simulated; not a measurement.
{"formula": "CuMgRhF6", "space_group": "P4_2nm", "property": "electronic permittivity and Born charges", "method": {"name": "HSE06 perturbation theory, with the ions held, on the structure from r²SCAN", "program": "dft", "known_error": "In our tests of HSE06 on 19 crystals without moments, the electronic permittivity was typically 2% from the measured one, and at worst 35% too low."}, "notes": ["The indices and the reflectance, at normal incidence, hold well below the gap and above the vibrations, and the polarisability is by Clausius and Mossotti's relation. A single permittivity is a mean over directions, and the single index and the reflectance follow from the mean electronic permittivity. The principal indices are listed lowest first, and the birefringence is their spread.", "Tensors have x along a and y in the plane of a and b, and a Born tensor is that of the atom at its site's listed position, with a row for each direction of the field. An element's sites are numbered in the structure's order.", "The structure's stability wasn't tested in HSE06.", "The remaining notes are on the crystal's structure and ground state.", "r²SCAN puts Cu's and Ag's filled d levels too high, so such a compound's gap is typically 1 to 2 eV too narrow, and can close."], "caution": "Some of these results are doubtful; see the notes after them.", "structure": {"cell": {"a": 4.743, "c": 9.465}, "sites": [["Cu", "2a", 0, 0, 0], ["Mg", "2a", 0, 0, 0.3308], ["Rh", "2a", 0, 0, 0.6656], ["F", "4c", 0.1903, 0.1903, 0.4995], ["F", "4c", 0.1988, 0.1988, 0.1718], ["F", "4c", 0.2032, 0.2032, 0.8253]], "relaxed_in": "r²SCAN", "starting_structure": "a calculated one from the Alexandria database"}, "values": {"electronic_permittivity": 4.47, "refractive_index": 2.11, "principal_refractive_indices": [1.911, 2.208, 2.208], "birefringence": 0.297, "reflectance_below_the_gap": 0.128, "electronic_polarisability_Å3_per_formula_unit": 13.6, "electronic_permittivity_tensor": [[4.87, 0, 0], [0, 4.87, 0], [0, 0, 3.65]], "born_charges_e": [{"site": "Cu", "mean": 1.3, "tensor": [[1.05, 0.24, 0], [0.24, 1.05, 0], [0, 0, 1.8]]}, {"site": "Mg", "mean": 2.36, "tensor": [[2.33, -0.19, 0], [-0.19, 2.33, 0], [0, 0, 2.41]]}, {"site": "Rh", "mean": 2.75, "tensor": [[2.67, -0.58, 0], [-0.58, 2.67, 0], [0, 0, 2.92]]}, {"site": "F1", "mean": -0.76, "tensor": [[-0.48, 0.03, 0.43], [0.03, -0.48, 0.43], [0, 0, -1.33]]}, {"site": "F2", "mean": -1.13, "tensor": [[-1.38, -0.79, 0.45], [-0.79, -1.38, 0.45], [0.2, 0.2, -0.62]]}, {"site": "F3", "mean": -1.31, "tensor": [[-1.16, -0.62, -0.59], [-0.62, -1.16, -0.59], [-0.52, -0.52, -1.62]]}]}, "ground_state": {"method": "r²SCAN", "program": "dft", "energy_above_hull_meV_per_atom": 109, "magnetic_order": "none"}, "notes_on_the_results": {"notes": ["Where the gap without exact exchange is narrow or closed, as it is here, HSE06's electronic permittivity can be far off."]}, "run_times": {"this_property": ["HSE06 single point (18 atoms, 75 k-points): 38 s on 16 vCPUs (Intel Xeon).", "HSE06 DFPT permittivity and Born charges with their ground state (18 atoms, 75 k-points, further k-points of its own for the field's response): 3.8 min on 32 vCPUs (Intel Xeon).", "Together these used 2.2 vCPU-hours."]}}